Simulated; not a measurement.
{"formula": "InGa2As3", "space_group": "Cc", "property": "surface energy and band edges", "of": {"face": "(1 1 -1)", "terminations": ["InGa, with As at 0.46 Å beneath it as cut", "2 As, with InGa at 0.37 Å beneath it as cut"]}, "method": {"name": "r²SCAN+rVV10 on a slab", "program": "dft"}, "notes": ["The cut breaks 5.4 Ga–As (2.44 to 2.46 Å) and 5.4 In–As (2.60 to 2.62 Å) bonds per nm², for the two new faces together.", "The slab's two sides differ, so its energy and stress are their means, and any pair of numbers is in the order of the terminations.", "The slab is bare and stoichiometric. A learned potential (PET-OMat) chose its cut."], "caution": "Some of these results are doubtful; see the notes after them.", "values": {"mean_surface_energy_J_per_m2": null, "ionisation_energy_eV": null, "electron_affinity_eV": null}, "structure": {"cell": {"a": 7.085, "b": 12.295, "c": 7.073, "beta": 109.27}, "sites": [["In", "4a", 0, 0.086, 0], ["Ga", "4a", 0.0003, 0.417, -0.0001], ["Ga", "4a", 0.4992, 0.246, -0.0006], ["As", "4a", 0.364, 0.4071, 0.1102], ["As", "4a", 0.3675, 0.2399, 0.6302], ["As", "4a", 0.3918, 0.0817, 0.1321]], "relaxed_in": "r²SCAN+rVV10", "starting_structure": "a calculated one from the Alexandria database", "slab": {"atoms": 36, "thickness_A": 15.7, "surface_cell": {"a": 7.1, "b": 8.19, "gamma": 106.8}}}, "ground_state": {"method": "r²SCAN+rVV10", "program": "dft", "energy_above_hull_meV_per_atom": 11, "magnetic_order": "none"}, "notes_on_the_results": {"notes": ["As cut, the slab has an electric field inside, from a polar cut or from charge that passes between its sides, and it wasn't relaxed. Another termination of this face needn't have one. Such a field tilts a slab's levels, and makes its energy depend on its thickness. So its figures are unreliable, and none is given as a value.", "The remaining notes are on the crystal's structure and ground state.", "At its size, the gap in r²SCAN+rVV10 is typically 20 to 40% too narrow, by our tests, and can be under half the real one."], "on_the_method": {"known_error": "None applies, since it gives no value."}}, "run_times": {"this_property": ["The learned potential PET-OMat, first guess at the structure, which DFT may not use (12 atoms): 11 s on 4 vCPUs (AMD EPYC).", "The learned potential PET-OMat, screening and relaxations of candidate slabs, 5 runs (at most 128 atoms): from 69 s (1 face) to 4.3 min (14 faces) on 16 vCPUs, summing to 11 min.", "r²SCAN+rVV10 relaxation in a fixed cell (24 atoms, 16 k-points, cell with vacuum, 4 steps): 2.0 min on 4 vCPUs (Intel Xeon 6975P-C).", "r²SCAN+rVV10 single point, 3 runs: from 17 s (12 atoms, 96 k-points) to 1.8 min (24 atoms, 16 k-points, cell with vacuum) on 4 vCPUs, summing to 3.0 min.", "r²SCAN+rVV10 relaxation in a fixed cell, 3 runs (cell with vacuum): from 44 s (60 atoms, 4 k-points, 4 steps) to 2.5 min (96 atoms, 4 k-points, 4 steps) on 16 vCPUs (AMD EPYC), summing to 4.1 min.", "r²SCAN+rVV10 single point, 25 runs: from 15 s (12 atoms, 112 k-points) to 5.2 min (72 atoms, 40 k-points, cell with vacuum) on 16 vCPUs (AMD EPYC), summing to 42 min.", "r²SCAN+rVV10 single point, 3 runs: from 21 s to 32 s (both of those: 12 atoms, 96 k-points) on 4 vCPUs (AMD EPYC), summing to 84 s.", "r²SCAN+rVV10 single point with band energies, 2 runs (cell with vacuum): 54 s (36 atoms, 16 k-points, bands at 20 k-points) and 4.8 min (96 atoms, 9 k-points, bands at 12 k-points) on 16 vCPUs (AMD EPYC).", "r²SCAN+rVV10 single point with band energies (12 atoms, 4×4×4 k-mesh, bands at 1 k-point): 19 s on 4 vCPUs (AMD EPYC).", "HSE06 single point with band energies (12 atoms, 4×4×4 k-mesh, bands at 2 k-points): 58 s on 16 vCPUs (AMD EPYC).", "HSE06 single point, 2 runs (cell with vacuum): 72 s (24 atoms, 9 k-points) and 4.8 min (60 atoms, 4 k-points) on 16 vCPUs (AMD EPYC).", "Together these used 19 vCPU-hours.", "These runs were for 8 cuts of its faces together."]}}